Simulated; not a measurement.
{"formula": "KTaOBr4", "space_group": "C2", "property": "Bader charges", "method": {"name": "r²SCAN+rVV10, with Bader's analysis of the density", "program": "our DFT code", "known_error": "In our tests on over 100 crystals, our DFT code's and VASP's mean charges of an element differed by 0.01 e in the median, and by about 0.3 e at most, in perchlorates, where our DFT code's match a calculation with all the electrons."}, "notes": ["A Bader charge is not an oxidation state: in a salt it's usually smaller, and in an alloy it also counts how the atoms share the space.", "Our own script averages the atoms' charges, and gives any maximum of the density on a bond between two like atoms of a non-metal or metalloid to those atoms.", "The values leave out spin–orbit coupling.", "The remaining notes are on the crystal's structure and ground state.", "The gap of a halide in r²SCAN+rVV10 is typically 25 to 35% too narrow, by our tests.", "With spin–orbit coupling a gap in r²SCAN+rVV10 is usually too narrow, so it needn't be nearer the real one than the gap without."], "structure": {"cell": {"a": 13.283, "b": 3.901, "c": 7.558, "beta": 107.04}, "sites": [["K", "2a", 0, 0, 0], ["Ta", "2b", 0, 0.535, 0.5], ["O", "2b", 0, 0.0052, 0.5], ["Br", "4c", 0.1403, 0.4974, 0.3332], ["Br", "4c", 0.1439, 0.498, 0.8092]], "relaxed_in": "r²SCAN+rVV10", "starting_structure": "a calculated one, made by putting other elements into a structure from the Materials Project or the Crystallography Open Database and relaxing it with the learned potential PET-OMat"}, "values": {"mean_charges_e": {"K": 0.84, "Ta": 2.6, "O": -1.17, "Br": -0.57}, "mean_basin_volumes_Å3": {"K": 20.3, "Ta": 11.1, "O": 14.7, "Br": 35.3}}, "ground_state": {"method": "r²SCAN+rVV10", "program": "our DFT code", "energy_above_hull_meV_per_atom": 0, "magnetic_order": "none"}, "run_times": {"this_property": ["Our DFT code, r²SCAN+rVV10 single point with Bader charges (7 atoms, 225 k-points): 48 s on 4 vCPUs (Intel Xeon)."]}}